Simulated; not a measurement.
{"formula": "C6H12O", "space_group": "Pc", "property": "effective masses", "method": {"name": "r²SCAN+rVV10 without spin–orbit coupling or phonons, as the bare bands' conductivity masses, averaged over each edge's carriers at 300 K", "program": "The DFT code and BoltzTraP2 26.3.1"}, "notes": ["A carrier's mass is the harmonic mean over directions.", "The distance to the next band is the least at one k-point, among the states within 0.1 eV of the edge.", "A density-of-states mass gives the effective density of states at 300 K, and can lie under the conductivity mass where a band isn't parabolic.", "Coordinates of k are in the reciprocal axes of the conventional cell.", "The remaining notes are on the crystal's structure and ground state.", "In a crystal of molecules, the gap in r²SCAN+rVV10 was typically 35 to 45% narrower than by G₀W₀ in our tests."], "caution": "Some of these results are doubtful; see the notes after them.", "values": {"electron_mass_mₑ": 2.3, "electron_masses_by_direction_mₑ": {"along b": 1.1, "at 22° from [10−1]": 4.7, "along [101]": 7.8}, "electron_density_of_states_mass_mₑ": 3.4, "effective_density_of_conduction_states_at_300_K_per_cm3": 1.6e+20, "conduction_bottom_at": "zone-boundary point k = (0.5, 0, 0)", "distance_to_the_next_conduction_band_eV": 0.04, "hole_mass_mₑ": 12, "hole_masses_by_direction_mₑ": {"along c": 7.5, "along b": 14, "normal to the bc plane": 22}, "hole_density_of_states_mass_mₑ": 9.7, "effective_density_of_valence_states_at_300_K_per_cm3": 7.6e+20, "valence_top_at": "near k = (0, 0.33, 0)", "distance_to_the_next_valence_band_eV": 0.0}, "structure": {"cell": {"a": 11.876, "b": 6.284, "c": 7.939, "beta": 107.72}, "sites": [["C", "2a", 0, 0.0188, 0], ["C", "2a", 0.0486, 0.4032, 0.0826], ["C", "2a", 0.0838, 0.2037, 0.001], ["C", "2a", 0.3012, 0.2051, 0.4734], ["C", "2a", 0.3368, 0.4035, 0.391], ["C", "2a", 0.383, 0.0181, 0.4716], ["C", "2a", 0.4665, 0.4591, 0.4797], ["C", "2a", 0.5128, 0.075, 0.5584], ["C", "2a", 0.5465, 0.2715, 0.4729], ["C", "2a", 0.8379, 0.2757, 0.9951], ["C", "2a", 0.8711, 0.0789, 0.9103], ["C", "2a", 0.9197, 0.4614, 0.9912], ["H", "2a", 0.0109, 0.0291, 0.6369], ["H", "2a", 0.0234, 0.1203, 0.4348], ["H", "2a", 0.0611, 0.375, 0.2237], ["H", "2a", 0.0822, 0.2397, 0.8649], ["H", "2a", 0.1065, 0.4635, 0.5761], ["H", "2a", 0.1746, 0.1581, 0.0729], ["H", "2a", 0.2097, 0.1619, 0.4035], ["H", "2a", 0.28, 0.462, 0.8989], ["H", "2a", 0.3047, 0.2413, 0.6102], ["H", "2a", 0.3228, 0.3753, 0.2495], ["H", "2a", 0.3594, 0.1205, 0.0372], ["H", "2a", 0.3702, 0.0295, 0.8341], ["H", "2a", 0.4804, 0.4998, 0.6191], ["H", "2a", 0.4925, 0.4016, 0.9176], ["H", "2a", 0.5289, 0.1088, 0.6994], ["H", "2a", 0.5377, 0.2357, 0.3341], ["H", "2a", 0.571, 0.0568, 0.0493], ["H", "2a", 0.6845, 0.3307, 0.6824], ["H", "2a", 0.6981, 0.4574, 0.96], ["H", "2a", 0.8116, 0.0517, 0.4172], ["H", "2a", 0.8453, 0.2389, 0.1338], ["H", "2a", 0.8571, 0.113, 0.7698], ["H", "2a", 0.8936, 0.3987, 0.5525], ["H", "2a", 0.9074, 0.5021, 0.8523], ["O", "2a", 0.6683, 0.3235, 0.5524], ["O", "2a", 0.7176, 0.327, 0.9039]], "relaxed_in": "r²SCAN+rVV10", "starting_structure": "a measured one, of the deuterated compound, from the Crystallography Open Database"}, "ground_state": {"method": "r²SCAN+rVV10", "program": "dft", "energy_above_hull_meV_per_atom": 66, "magnetic_order": "none"}, "notes_on_the_results": {"on_the_method": {"known_error": "We have no test on crystals of molecules or on bands as narrow as its holes', whose masses depend strongly on the functional, and whose real carriers often hop as small polarons."}}, "run_times": {"this_property": ["r²SCAN+rVV10 single point with band energies, 7 runs (76 atoms, 18 k-points): from 6 s (bands at 1 k-point) to 1.7 min (bands at 226 k-points) on 16 vCPUs, summing to 6.6 min.", "BoltzTraP2, band interpolation and Boltzmann transport (76 atoms, 6 bands, 513 irreducible k-points): 10 s on 4 vCPUs (AMD EPYC).", "Together these used 1.8 vCPU-hours."]}}